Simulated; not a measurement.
{"reaction": "Mo(NEt2)5 → MoH(NEt2)4 + EtN=CHMe", "what": "β-Hydride elimination from NEt2 in pentakis(diethylamido)molybdenum, in the gas", "ligands": {"NEt2": "diethylamido"}, "about": "Each species is calculated as one uncharged molecule in vacuum, in its lowest form found, whatever its form in a real solid, liquid or vapour. Molecules are chosen to fill series, and some have never been made.", "series": ["β-Hydride elimination from NEt2 in M(NEt2)5, in the gas", "β-Hydride elimination from X in MoX5, in the gas"], "method": {"program": "The DFT code, in Gaussian basis sets, with all electrons and scalar relativity (X2C).", "structures": "Shapes, conformers and spins were searched with the learned potential OrbMol-v2. The lowest few of each spin were then relaxed in PBE0-D3(BJ), which also gave the harmonic vibrations. That used x2c-TZVPPall on C and H, and the energies' basis on other atoms.", "energies": "Single points on those structures, each with a search for lower electronic states, in x2c-TZVPPall (quadruple zeta from K on) with added diffuse functions, and with no counterpoise correction. Open shells are unrestricted, and so is a singlet where that lowers it. Each species has the spin that is lowest in ωB97M-V, which is the main method. ωB97M(2) is a double hybrid. Its second-order term can fail badly for a partly filled d shell, above all in the first row.", "thermal_terms": "An ideal gas at 1 bar, of rigid rotors with PBE0-D3(BJ)'s unscaled harmonic vibrations. The entropy of modes under about 100 cm⁻¹ is damped by Grimme's formula. Only one conformer counts, so entropies and free energies of floppy molecules are rough. All the methods share these terms, and the spin–orbit shift.", "charges_and_bond_orders": "Intrinsic charges and spin populations come from the DFT code's own form of intrinsic atomic orbitals, and bond orders are Wiberg–Mayer indices in similar orbitals.", "spin_orbit_coupling": "Its shift is that of self-consistent two-component PBE0, in a triple-zeta basis with spin–orbit core potentials on heavy atoms. A light degenerate radical has its first-order lowering instead, and a free F, Cl or Br atom has its hydride's shift plus that lowering (an atom's from the DFT code's built-in PBE atom)."}, "check_against_measurements": "This kind of step is unchecked, as the check had no such case. On 16 measured enthalpies of reductive elimination (of H2, CH4, SiH4 or a halogen, mostly from groups 13 and 14), ωB97M-V is off by a mean of 11 kJ/mol (3.7%), and passes the marks that were set beforehand.", "check_of_the_search": "Of 139 random reactions that were searched again, with 2.5 times the effort and other random starts, 0 of 263 species and 2 of 32 saddles came out over 4 kJ/mol lower. The largest fall in a barrier was 41 kJ/mol (13%). The reaction enthalpies moved by a mean of 0.1 kJ/mol (0.04%). That leaves out 1 whose repeat hadn't ended.", "products_less_reactants": {"enthalpy_at_298_K_kJ_per_mol": {"ωB97M-V": 64.3, "PBE0-D3(BJ)": 76.6, "r²SCAN-D4": 82.5, "ωB97M(2)": 83.4}, "agreement": "The 4 values agree on its sign. They span 19 kJ/mol, or 30% of ωB97M-V's.", "its_parts_kJ_per_mol": {"ωB97M-V electronic energy": 84.1, "spin–orbit shift": 0.0, "PBE0-D3(BJ) zero-point energy": -23.8, "heating to 298 K": 4.0}, "PBE0-D3(BJ)_entropy_at_298_K_J_per_mol_K": 235, "ωB97M-V_Gibbs_energy_at_1_bar_kJ_per_mol": {"298 K": -6, "500 K": -51, "700 K": -96}, "D3(BJ)_dispersion's_part_of_PBE0's_value_kJ_per_mol": 52.0}, "barrier": {"path": "One step, in the reactant's spin, in which a hydrogen moves from the ligand's β carbon to the centre, through a four-membered ring. No other mechanism was searched, and one may be faster.", "search": "It's the lowest found in 48 tries with the learned potential OrbMol-v2, refined in PBE0-D3(BJ). It was followed downhill to both sides in PBE0-D3(BJ) too.", "check_against_measurements": "This reaction counts as unchecked, as the check had too few cases like it. A check on 9 measured activation energies (of β-hydride elimination from alkyls of B, Al and Ga, and of the decay of SiH4, Si2H6 and GeH4) missed its marks, as only 5 gave a saddle in PBE0. With ωB97M-V added for such saddles, 9 of the same cases give one, and ωB97M-V is off by a mean of 10 kJ/mol (6.3%), and most on Si2H6, whose saddle lies under its products. Its changes between like molecules are 83% off, and too few are clear for a verdict.", "from_the_separate_reactants_to_the_saddle_without_tunnelling": {"enthalpy_at_298_K_kJ_per_mol": {"ωB97M-V": 157.1, "PBE0-D3(BJ)": 168.2, "r²SCAN-D4": 153.6, "ωB97M(2)": 164.9}, "agreement": "The 4 values agree on its sign. They span 15 kJ/mol, or 9% of ωB97M-V's.", "its_parts_kJ_per_mol": {"ωB97M-V electronic energy": 172.8, "spin–orbit shift": 0.0, "PBE0-D3(BJ) zero-point energy": -16.6, "heating to 298 K": 1.0}, "PBE0-D3(BJ)_entropy_at_298_K_J_per_mol_K": 6, "ωB97M-V_Gibbs_energy_at_1_bar_kJ_per_mol": {"298 K": 155, "500 K": 155, "700 K": 155}, "D3(BJ)_dispersion's_part_of_PBE0's_value_kJ_per_mol": 12.8}, "saddle_in_PBE0-D3(BJ)": {"imaginary_wavenumber_cm⁻¹": 391, "breaking": [{"bond": "C–H", "length_Å": 1.811, "order": 0.24}, {"bond": "Mo–N", "length_Å": 2.563, "order": 0.22}], "forming": [{"bond": "Mo–H", "length_Å": 1.823, "order": 0.45}], "moving_hydrogen's_intrinsic_charge_e": -0.26, "centre's_intrinsic_charge_e": 1.36, "atoms_Å": "Mo 0.000 0.000 0.000; C -2.559 1.617 -3.011; C -1.236 1.038 -2.527; N -1.341 0.104 -1.417; C -2.264 -0.990 -1.679; C -2.043 -1.746 -2.981; H -3.213 0.856 -3.438; H -2.367 2.359 -3.789; H -3.104 2.109 -2.203; H -0.570 1.845 -2.229; H -0.738 0.545 -3.374; H -3.294 -0.609 -1.662; H -2.182 -1.695 -0.855; H -2.737 -2.587 -3.029; H -1.029 -2.138 -3.039; H -2.217 -1.126 -3.862; C -0.107 -1.497 3.646; C -0.357 -2.071 2.259; N -0.967 -1.144 1.331; C -2.374 -0.896 1.603; C -3.264 -2.133 1.610; H -1.036 -1.209 4.140; H 0.385 -2.240 4.279; H 0.535 -0.618 3.581; H 0.589 -2.401 1.834; H -0.969 -2.977 2.348; H -2.492 -0.387 2.569; H -2.738 -0.189 0.857; H -4.311 -1.827 1.661; H -3.071 -2.777 2.469; H -3.131 -2.732 0.707; C 1.745 -1.786 -3.283; C 2.118 -1.397 -1.857; N 1.056 -1.515 -0.876; C 0.604 -2.895 -0.759; C 1.661 -3.905 -0.325; H 2.605 -1.632 -3.939; H 1.449 -2.832 -3.375; H 0.925 -1.165 -3.649; H 2.991 -1.994 -1.556; H 2.446 -0.362 -1.884; H 0.188 -3.240 -1.716; H -0.229 -2.928 -0.060; H 2.451 -4.025 -1.068; H 2.130 -3.611 0.616; H 1.196 -4.883 -0.183; C -1.240 2.089 3.232; C -0.122 2.179 2.200; N -0.505 1.744 0.865; C -1.282 2.775 0.200; C -0.479 3.895 -0.446; H -1.485 1.053 3.450; H -0.917 2.562 4.163; H -2.150 2.594 2.903; H 0.219 3.224 2.166; H 0.728 1.587 2.530; H -1.966 3.223 0.932; H -1.914 2.302 -0.547; H -1.150 4.592 -0.953; H 0.093 4.464 0.289; H 0.224 3.499 -1.181; C 4.088 -0.653 2.480; C 2.878 -0.930 1.604; N 2.142 0.302 1.375; C 2.553 0.992 0.345; C 2.588 2.483 0.317; H 3.785 -0.184 3.418; H 4.786 0.022 1.979; H 4.618 -1.580 2.711; H 2.238 -1.645 2.116; H 3.195 -1.394 0.663; H 1.270 0.918 -0.932; H 3.292 0.530 -0.322; H 1.770 2.928 0.868; H 2.592 2.861 -0.704; H 3.526 2.782 0.798"}}, "rates": {"method": "Transition-state theory for this one path, with no tunnelling or recrossing. It's capped where the step or its reverse would outrun the collisions of hard spheres 5 Å across. It's the forward rate alone, in the high-pressure limit, so a small molecule at a reactor's pressure can be far slower, and a surface far faster. The rates aren't checked against measurements, and an error of 10 kJ/mol changes one 8-fold at 300 °C. The methods share their entropies, whose error can be tenfold too, and isn't in the spread.", "200 °C": {"log10_of_the_rate_per_s": {"ωB97M-V": -4.1, "PBE0-D3(BJ)": -5.4, "r²SCAN-D4": -3.7, "ωB97M(2)": -5.0}, "spread_across_methods_in_powers_of_ten": 1.6, "in_ωB97M-V": {"set_by": "the saddle", "ΔH_kJ_per_mol": 157, "log10_of_the_prefactor_of_exp(−ΔH/RT)_per_s": 13.2}}, "300 °C": {"log10_of_the_rate_per_s": {"ωB97M-V": -1.1, "PBE0-D3(BJ)": -2.1, "r²SCAN-D4": -0.7, "ωB97M(2)": -1.8}, "spread_across_methods_in_powers_of_ten": 1.3, "in_ωB97M-V": {"set_by": "the saddle", "ΔH_kJ_per_mol": 157, "log10_of_the_prefactor_of_exp(−ΔH/RT)_per_s": 13.3}}, "400 °C": {"log10_of_the_rate_per_s": {"ωB97M-V": 1.1, "PBE0-D3(BJ)": 0.2, "r²SCAN-D4": 1.4, "ωB97M(2)": 0.5}, "spread_across_methods_in_powers_of_ten": 1.1, "in_ωB97M-V": {"set_by": "the saddle", "ΔH_kJ_per_mol": 157, "log10_of_the_prefactor_of_exp(−ΔH/RT)_per_s": 13.3}}}, "species": [{"species": "Mo(NEt2)5", "name": "pentakis(diethylamido)molybdenum", "formula": "C20H50MoN5", "spin": "doublet", "⟨S²⟩_in_ωB97M-V": 0.759, "starts_relaxed": {"by the learned potential": 72, "by DFT, until clearly higher": 2}, "in_PBE0-D3(BJ)": {"bonds_to_the_centre": [{"ligand": "NEt2", "count": 1, "distances_Å": {"Mo–N": 1.947}, "bond_order": 1.06, "relaxed_force_constant_N_per_m": 303, "ligand's_intrinsic_charge_e": -0.18}, {"ligand": "NEt2", "count": 2, "distances_Å": {"Mo–N": 2.009}, "bond_order": 0.84, "relaxed_force_constant_N_per_m": 242, "ligand's_intrinsic_charge_e": -0.28}, {"ligand": "NEt2", "count": 1, "distances_Å": {"Mo–N": 2.029}, "bond_order": 0.84, "relaxed_force_constant_N_per_m": 239, "ligand's_intrinsic_charge_e": -0.32}, {"ligand": "NEt2", "count": 1, "distances_Å": {"Mo–N": 2.047}, "bond_order": 0.83, "relaxed_force_constant_N_per_m": 225, "ligand's_intrinsic_charge_e": -0.33}], "angles_degrees": {"N–Mo–N": [87, 90, 96, 97, 103, 154, 166]}, "centre's_charge_e": {"intrinsic": 1.4, "Bader": 2.22}, "centre's_intrinsic_spin_population": 0.95, "dipole_moment_D": 0.33, "highest_filled_level_eV": -4.53, "orbital_gap_eV": 3.08, "zero_point_energy_kJ_per_mol": 1834.4, "entropy_at_298_K_J_per_mol_K": 877, "strongest_harmonic_infrared_bands_[cm⁻¹,km/mol]": [[1042, 279], [2961, 226], [2984, 246], [3049, 246], [3129, 166]], "atoms_Å": "Mo 0.000 0.000 0.000; C -2.292 2.361 -2.264; C -0.870 1.828 -2.173; N -0.798 0.454 -1.717; C -1.509 -0.508 -2.537; C -1.155 -0.450 -4.015; H -2.874 1.844 -3.029; H -2.281 3.423 -2.518; H -2.808 2.242 -1.310; H -0.302 2.442 -1.476; H -0.384 1.939 -3.153; H -2.597 -0.388 -2.435; H -1.270 -1.499 -2.153; H -1.650 -1.268 -4.540; H -0.080 -0.552 -4.168; H -1.478 0.482 -4.480; C -2.093 -2.585 2.640; C -1.430 -1.286 2.198; N -1.621 -0.855 0.822; C -3.010 -0.810 0.406; C -3.560 -2.091 -0.215; H -1.802 -3.435 2.025; H -1.802 -2.799 3.671; H -3.181 -2.503 2.622; H -1.780 -0.500 2.882; H -0.351 -1.369 2.374; H -3.646 -0.542 1.264; H -3.124 -0.001 -0.318; H -4.591 -1.930 -0.540; H -3.556 -2.925 0.485; H -2.976 -2.384 -1.087; C 1.901 -2.156 -2.534; C 2.045 -2.092 -1.022; N 0.779 -1.842 -0.344; C 0.132 -3.118 -0.083; C 0.732 -3.901 1.079; H 2.854 -2.411 -3.005; H 1.167 -2.907 -2.835; H 1.574 -1.191 -2.920; H 2.480 -3.034 -0.669; H 2.760 -1.313 -0.773; H 0.188 -3.743 -0.987; H -0.923 -2.942 0.104; H 1.784 -4.138 0.914; H 0.660 -3.336 2.009; H 0.202 -4.848 1.215; C 0.902 3.100 2.740; C 0.489 2.779 1.310; N -0.408 1.641 1.154; C -1.632 1.882 1.906; C -2.332 3.202 1.602; H 1.358 2.235 3.224; H 1.637 3.909 2.737; H 0.063 3.425 3.358; H 0.021 3.675 0.878; H 1.374 2.598 0.714; H -1.440 1.842 2.988; H -2.329 1.083 1.686; H -3.317 3.202 2.074; H -1.791 4.071 1.979; H -2.473 3.334 0.528; C 2.581 -0.115 1.818; C 2.900 0.697 0.577; N 1.829 0.741 -0.402; C 2.309 1.269 -1.665; C 2.696 2.743 -1.662; H 2.449 -1.171 1.583; H 1.667 0.244 2.299; H 3.390 -0.019 2.544; H 3.809 0.289 0.106; H 3.179 1.714 0.891; H 1.542 1.102 -2.420; H 3.188 0.685 -1.982; H 1.843 3.376 -1.414; H 3.053 3.033 -2.653; H 3.495 2.957 -0.951"}}, {"species": "MoH(NEt2)4", "name": "tetrakis(diethylamido)hydridomolybdenum", "formula": "C16H41MoN4", "spin": "doublet", "⟨S²⟩_in_ωB97M-V": 0.758, "starts_relaxed": {"by the learned potential": 56, "by DFT, until clearly higher": 2}, "in_PBE0-D3(BJ)": {"bonds_to_the_centre": [{"ligand": "H", "count": 1, "distances_Å": {"Mo–H": 1.687}, "bond_order": 0.79, "relaxed_force_constant_N_per_m": 197, "ligand's_intrinsic_charge_e": -0.21}, {"ligand": "NEt2", "count": 1, "distances_Å": {"Mo–N": 1.921}, "bond_order": 1.04, "relaxed_force_constant_N_per_m": 362, "ligand's_intrinsic_charge_e": -0.18}, {"ligand": "NEt2", "count": 1, "distances_Å": {"Mo–N": 2.02}, "bond_order": 0.84, "relaxed_force_constant_N_per_m": 255, "ligand's_intrinsic_charge_e": -0.33}, {"ligand": "NEt2", "count": 2, "distances_Å": {"Mo–N": 1.985}, "bond_order": 0.94, "relaxed_force_constant_N_per_m": 280, "ligand's_intrinsic_charge_e": -0.27}], "angles_degrees": {"H–Mo–N": [78, 105, 138], "N–Mo–N": [89, 91, 105, 107, 117, 144]}, "centre's_charge_e": {"intrinsic": 1.25, "Bader": 2.06}, "centre's_intrinsic_spin_population": 0.9, "dipole_moment_D": 1.48, "highest_filled_level_eV": -4.37, "orbital_gap_eV": 3.45, "zero_point_energy_kJ_per_mol": 1482.6, "entropy_at_298_K_J_per_mol_K": 781, "strongest_harmonic_infrared_bands_[cm⁻¹,km/mol]": [[901, 121], [1042, 169], [1914, 151], [3045, 212], [3125, 225]], "atoms_Å": "Mo 0.000 0.000 0.000; H 1.222 0.531 -1.035; C 2.959 -1.004 2.380; C 1.440 -0.957 2.415; N 0.838 -1.306 1.133; C 0.777 -2.743 0.896; C -0.436 -3.400 1.534; H 3.370 -0.756 3.360; H 3.340 -0.286 1.653; H 3.328 -1.993 2.103; H 1.116 0.044 2.694; H 1.064 -1.640 3.188; H 1.694 -3.201 1.284; H 0.767 -2.918 -0.178; H -1.353 -3.008 1.092; H -0.414 -4.481 1.380; H -0.475 -3.216 2.609; C -2.232 1.852 -1.659; C -2.886 1.115 -0.504; N -1.960 0.373 0.315; C -2.461 0.101 1.641; C -3.630 -0.875 1.674; H -1.755 1.160 -2.354; H -1.468 2.545 -1.300; H -2.981 2.424 -2.210; H -3.410 1.852 0.129; H -3.679 0.466 -0.907; H -1.648 -0.306 2.251; H -2.775 1.037 2.137; H -3.353 -1.830 1.224; H -4.490 -0.483 1.127; H -3.947 -1.060 2.703; C -1.638 -3.075 -2.219; C -1.721 -1.573 -1.981; N -0.433 -0.962 -1.682; C 0.455 -1.006 -2.844; C 1.668 -1.898 -2.654; H -1.252 -3.587 -1.336; H -0.991 -3.323 -3.062; H -2.631 -3.475 -2.436; H -2.166 -1.102 -2.872; H -2.390 -1.383 -1.145; H -0.110 -1.347 -3.719; H 0.797 0.007 -3.075; H 1.374 -2.936 -2.481; H 2.252 -1.560 -1.795; H 2.311 -1.869 -3.538; C 1.820 3.284 -0.675; C 1.753 2.388 0.551; N 0.443 1.781 0.761; C -0.451 2.735 1.404; C -0.316 2.724 2.921; H 2.806 3.745 -0.767; H 1.080 4.085 -0.630; H 1.627 2.694 -1.573; H 2.503 1.601 0.459; H 2.024 2.969 1.443; H -1.479 2.508 1.135; H -0.248 3.750 1.037; H -0.602 1.750 3.323; H -0.961 3.481 3.373; H 0.710 2.930 3.233"}}, {"species": "EtN=CHMe", "name": "N-ethylethanimine", "formula": "C4H9N", "smiles": "CC=NCC", "spin": "singlet"}], "run_times": ["search over shapes, conformers and spins, with the learned potential OrbMol-v2, 3 runs (14 to 76 atoms): 39 to 2,445 s each on 4 vCPUs (AMD EPYC).", "PBE0-D3(BJ) relaxations and vibrations, in the DFT code (76 atoms): 222 s on one H200.", "single points in four functionals, with PBE0's charges and bond orders, in the DFT code (76 atoms): 85 s on one H200.", "PBE0-D3(BJ) relaxations and vibrations, in the DFT code (62 atoms): 2,079 s on 32 vCPUs (AMD EPYC).", "single points in four functionals, with PBE0's charges and bond orders, in the DFT code (62 atoms): 864 s on 32 vCPUs (AMD EPYC).", "PBE0-D3(BJ) relaxations and vibrations, in the DFT code (14 atoms): 23 s on 4 vCPUs (AMD EPYC).", "single points in four functionals, with PBE0's charges and bond orders, in the DFT code (14 atoms): 47 s on 4 vCPUs (AMD EPYC).", "PBE0 single points without and with spin–orbit coupling, in the DFT code, 3 runs (62 to 76 atoms): 615 to 1,103 s each on 32 vCPUs (AMD EPYC, Intel Xeon).", "PBE0 single points without and with spin–orbit coupling, in the DFT code (14 atoms): 5 s on 4 vCPUs (AMD EPYC).", "search for the saddle point, with the learned potential OrbMol-v2 (76 atoms): 9,289 s on 4 vCPUs (AMD EPYC).", "PBE0-D3(BJ) saddle search and vibrations, in the DFT code (76 atoms): 448 s on one H200.", "single points in four functionals, with PBE0's charges and bond orders, in the DFT code (76 atoms): 90 s on one H100."]}